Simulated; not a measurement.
{"formula": "LaCu2Al", "space_group": "R-3m", "property": "Bader charges", "method": {"name": "r²SCAN, with Bader's analysis of the density", "program": "our DFT code", "known_error": "In our tests on over 100 crystals, our DFT code's and VASP's mean charges of an element differed by 0.01 e in the median, and by about 0.3 e at most, in perchlorates, where our DFT code's match a calculation with all the electrons."}, "notes": ["A Bader charge is not an oxidation state: in a salt it's usually smaller, and in an alloy it also counts how the atoms share the space.", "Our own script averages the atoms' charges, and gives any maximum of the density on a bond between two like atoms of a non-metal or metalloid to those atoms.", "Electrons between the atoms, as in an electride, count as an atom's unless the density has a maximum there."], "structure": {"cell": {"a": 4.267, "c": 15.102}, "sites": [["La", "3a", 0, 0, 0], ["Cu", "6c", 0, 0, 0.1959], ["Al", "3b", 0, 0, 0.5]], "relaxed_in": "r²SCAN", "starting_structure": "a calculated one from the Alexandria database"}, "values": {"mean_charges_e": {"La": 1.4, "Cu": -1.19, "Al": 0.99}, "mean_basin_volumes_Å3": {"La": 24.5, "Cu": 20.5, "Al": 13.8}}, "ground_state": {"method": "r²SCAN", "program": "our DFT code", "energy_above_hull_meV_per_atom": 6, "magnetic_order": "none"}, "run_times": {"this_property": ["Our DFT code, r²SCAN single point with Bader charges (4 atoms, 3,125 k-points): 25 s on 4 vCPUs (AMD EPYC)."]}}